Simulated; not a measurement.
{"series": "O on C's site in different crystals, at a charge of 0, as a scatterer of heat", "what_changes": "the host, in order of its own conductivity", "about": "These values are gathered from the members' own records, and the series may have further members that aren't given here. A pair of members is compared in the methods that have both. The methods disagree on it if two put it in opposite orders, each by more than any stated margin, and it's otherwise too close to tell if one is within that margin. Signs are counted likewise. A percentage is null where the mean size is within the margin. Agreement between methods doesn't show that they're right.", "quantities": [{"quantity": "the thermal resistivity that 1e20 defects per cm³ add at 300 K, in m K/kW", "methods_and_checks": ["Each value is from VASP's force constants in that method, our T-matrix for one defect, and phono3py's Boltzmann equation, with our own sum over the three lowest branches. HSE06 and PBEsol take part of their force constants from r²SCAN, so the three aren't independent. Scattering by free carriers is left out, and for dopants that give them the measured added resistivity is typically four times r²SCAN's. For other impurities r²SCAN's is typically off by a factor of 1.6, either way. Both missed our pass mark of 1.5. Defects nearly always lower the conductivity, so the tally of signs says little here."], "members": [{"member": "4H-SiC", "note": "It's rough in r²SCAN, for a reason that its own record gives. It's at 2b (0.3333, 0.6667, 0.4381). In r²SCAN the guest has moved 0.7 Å off the site of the C that it replaces, so it isn't a plain substitution.", "r²SCAN": 6.76, "HSE06": 4.4, "PBEsol": 4.24}, {"member": "diamond", "r²SCAN": 0.939, "HSE06": 0.831, "PBEsol": 0.907}], "agreement": {"all methods": {"on_each_member's_sign": {"agree": 2, "disagree": 0}, "on_each_pair's_order": {"agree": 1, "disagree": 0}}, "HSE06 against r²SCAN": {"on_each_member's_sign": {"agree": 2, "disagree": 0}, "on_each_pair's_order": {"agree": 1, "disagree": 0}, "mean_difference": -1.23, "mean_absolute_difference_as_percent_of_the_mean_size": 32.1, "mean_absolute_difference_in_changes_between_members_as_percent_of_their_mean_size": 38.7}, "PBEsol against r²SCAN": {"on_each_member's_sign": {"agree": 2, "disagree": 0}, "on_each_pair's_order": {"agree": 1, "disagree": 0}, "mean_difference": -1.28, "mean_absolute_difference_as_percent_of_the_mean_size": 33.1, "mean_absolute_difference_in_changes_between_members_as_percent_of_their_mean_size": 42.7}}}, {"quantity": "the fall in the conductivity, as a mean over directions, at 300 K with 1e20 defects per cm³, in per cent", "methods_and_checks": ["Each value is from VASP's force constants in that method, our T-matrix for one defect, and phono3py's Boltzmann equation, with our own sum over the three lowest branches. HSE06 and PBEsol take part of their force constants from r²SCAN, so the three aren't independent. Scattering by free carriers is left out, and for dopants that give them the measured added resistivity is typically four times r²SCAN's. For other impurities r²SCAN's is typically off by a factor of 1.6, either way. Both missed our pass mark of 1.5. Defects nearly always lower the conductivity, so the tally of signs says little here."], "members": [{"member": "4H-SiC", "note": "It's rough in r²SCAN, for a reason that its own record gives. It's at 2b (0.3333, 0.6667, 0.4381). In r²SCAN the guest has moved 0.7 Å off the site of the C that it replaces, so it isn't a plain substitution.", "r²SCAN": 73.6, "HSE06": 66.6, "PBEsol": 63.7}, {"member": "diamond", "r²SCAN": 67.9, "HSE06": 67.6, "PBEsol": 66.8}], "agreement": {"margin": 1.0, "all methods": {"on_each_member's_sign": {"agree": 2, "disagree": 0}, "on_each_pair's_order": {"agree": 0, "disagree": 1}}, "HSE06 against r²SCAN": {"on_each_member's_sign": {"agree": 2, "disagree": 0}, "on_each_pair's_order": {"agree": 0, "disagree": 0, "too_close_to_tell": 1}, "mean_difference": -3.65, "mean_absolute_difference_as_percent_of_the_mean_size": 5.2, "mean_absolute_difference_in_changes_between_members_as_percent_of_their_mean_size": 117.5}, "PBEsol against r²SCAN": {"on_each_member's_sign": {"agree": 2, "disagree": 0}, "on_each_pair's_order": {"agree": 0, "disagree": 1}, "mean_difference": -5.5, "mean_absolute_difference_as_percent_of_the_mean_size": 7.8, "mean_absolute_difference_in_changes_between_members_as_percent_of_their_mean_size": 154.4}}}, {"quantity": "the guest's mean stiffness against being moved alone, as a change in per cent from that of the atom that it replaces", "methods_and_checks": ["Each value is from VASP's force constants in that method, our T-matrix for one defect, and phono3py's Boltzmann equation, with our own sum over the three lowest branches. HSE06 and PBEsol take part of their force constants from r²SCAN, so the three aren't independent. Scattering by free carriers is left out, and for dopants that give them the measured added resistivity is typically four times r²SCAN's. For other impurities r²SCAN's is typically off by a factor of 1.6, either way. Both missed our pass mark of 1.5."], "members": [{"member": "4H-SiC", "note": "It's rough in r²SCAN, for a reason that its own record gives. It's at 2b (0.3333, 0.6667, 0.4381). In r²SCAN the guest has moved 0.7 Å off the site of the C that it replaces, so it isn't a plain substitution.", "r²SCAN": -43.0, "HSE06": -44.0, "PBEsol": -50.0}, {"member": "diamond", "r²SCAN": -37.0, "HSE06": -35.0, "PBEsol": -39.0}], "agreement": {"margin": 2.0, "all methods": {"on_each_member's_sign": {"agree": 2, "disagree": 0}, "on_each_pair's_order": {"agree": 1, "disagree": 0}}, "HSE06 against r²SCAN": {"on_each_member's_sign": {"agree": 2, "disagree": 0}, "on_each_pair's_order": {"agree": 1, "disagree": 0}, "mean_difference": 0.5, "mean_absolute_difference_as_percent_of_the_mean_size": 3.8, "mean_absolute_difference_in_changes_between_members_as_percent_of_their_mean_size": 50.0}, "PBEsol against r²SCAN": {"on_each_member's_sign": {"agree": 2, "disagree": 0}, "on_each_pair's_order": {"agree": 1, "disagree": 0}, "mean_difference": -4.5, "mean_absolute_difference_as_percent_of_the_mean_size": 11.2, "mean_absolute_difference_in_changes_between_members_as_percent_of_their_mean_size": 83.3}}}]}